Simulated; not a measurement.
{"formula": "Sr2SiO4", "space_group": "Pnma", "property": "surface energy and band edges", "of": {"face": "(0 1 0)", "termination": "O, with Sr2SiO2 at 1.33 Å beneath it as cut"}, "method": {"name": "r²SCAN on a slab, with HSE06 for the band edges that are marked so", "program": "dft", "known_error": "In our tests on ten faces, ionisation energies were on average 0.4 eV off in HSE06 and 0.8 in r²SCAN, and up to 1.1 and 1.7 too low (MgO), and seven faces' affinities 0.3 and 0.4 eV off on average, and up to 0.9 and 1.2; the surface energy is untested."}, "notes": ["The band edges are the crystal's own, and leave out the face's states in the gap.", "The cut parts a slightly buckled plane of atoms, and a face that ends in the whole plane can have very different values.", "The cut breaks 28.8 Sr–O (2.51 to 3.05 Å) bonds per nm², for the two new faces together.", "The slab is bare and stoichiometric. A learned potential (PET-OMat) chose its cut and starting positions, from which r²SCAN relaxed it, with its middle held. A reconstruction may have been missed.", "The remaining notes are on the crystal's structure and ground state.", "A real form can lie above another if it is made at high pressure or temperature. DFT can also misrank two forms, as r²SCAN puts rutile above anatase, and hcp Co above bcc.", "The gap in r²SCAN is typically 20 to 30% too narrow, by our tests."], "caution": "Some of these results are doubtful; see the notes after them.", "values": {"surface_energy_J_per_m2": 0.9, "ionisation_energy_eV": 5.68, "electron_affinity_eV": 0.35, "ionisation_energy_hse06_eV": 6.42, "electron_affinity_hse06_eV": 0.17, "gap_at_face_eV": 4.09, "filled_surface_states_above_valence_top_eV": 0.17, "empty_surface_states_below_conduction_bottom_eV": 1.08, "tensile_surface_stress_averaged_over_directions_N_per_m": -0.3, "outer_atoms_move_out_from_slab_middle_A": {"O": -0.07}}, "structure": {"cell": {"a": 7.076, "b": 5.601, "c": 9.82}, "sites": [["Sr", "4c", 0.0038, 0.25, 0.1965], ["Sr", "4c", 0.3449, 0.25, 0.9253], ["Si", "4c", 0.2788, 0.25, 0.5795], ["O", "4c", 0.0072, 0.25, 0.9259], ["O", "4c", 0.1844, 0.25, 0.426], ["O", "8d", 0.1982, 0.012, 0.6549]], "relaxed_in": "r²SCAN", "starting_structure": "a calculated one from the Materials Project", "slab": {"atoms": 84, "thickness_A": 16.8, "surface_cell": {"a": 7.08, "b": 9.82, "gamma": 90.0}}}, "ground_state": {"method": "r²SCAN", "program": "dft", "energy_above_hull_meV_per_atom": 6, "magnetic_order": "none"}, "notes_on_the_results": {"notes": ["The lowest of the face's empty states lies only 1.43 eV under the vacuum level, and so may reach well outside the face.", "The surface stress isn't converged with thickness: a thinner slab gives -0.1 N/m.", "The remaining notes are on the crystal's structure and ground state.", "The crystal lies 6 meV per atom above another structure of this formula, one from the Materials Project in space group P2_1/c."]}, "run_times": {"this_property": ["The learned potential PET-OMat, first guess at the structure, which DFT may not use (28 atoms): 10 s on 4 vCPUs (Intel Xeon).", "The learned potential PET-OMat, screening and relaxations of candidate slabs, 3 runs (at most 128 atoms): from 4.9 min (1 face) to 20 min (13 faces) on 16 vCPUs (AMD EPYC), summing to 32 min.", "r²SCAN relaxation in a fixed cell, 8 runs (cell with vacuum): from 92 s (56 atoms, 9 k-points, 4 steps) to 6.5 min (84 atoms, 6 k-points, 8 steps) on 16 vCPUs (AMD EPYC), summing to 27 min.", "r²SCAN single point, 10 runs (cell with vacuum): from 17 s (56 atoms, 6 k-points) to 78 s (84 atoms, 12 k-points) on 16 vCPUs (AMD EPYC), summing to 7.0 min.", "r²SCAN single point, 5 runs: from 12 s (28 atoms, 36 k-points) to 84 s (56 atoms, 6 k-points, cell with vacuum) on 4 vCPUs (AMD EPYC), summing to 3.2 min.", "r²SCAN single point with band energies, 4 runs (84 atoms, cell with vacuum): from 1.8 min (9 k-points, bands at 14 k-points) to 4.4 min (12 k-points, bands at 22 k-points) on 16 vCPUs (AMD EPYC), summing to 12 min.", "r²SCAN single point with band energies, 2 runs (28 atoms, bands at 1 k-point): 10 s (18 k-points) and 11 s (24 k-points) on 4 vCPUs (AMD EPYC).", "HSE06 single point with band energies (28 atoms, 18 k-points, bands at 1 k-point): 87 s on 16 vCPUs (AMD EPYC).", "HSE06 single point, 4 runs (56 atoms, cell with vacuum): from 7.3 min (6 k-points) to 12 min (4 k-points) on 16 vCPUs (AMD EPYC), summing to 39 min.", "Together these used 32 vCPU-hours.", "These runs were for 4 cuts of its faces together."]}}